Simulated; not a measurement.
{"formula": "TmCd3", "space_group": "Cmcm", "property": "Bader charges", "method": {"name": "r²SCAN, with Bader's analysis of the density", "program": "our DFT code", "known_error": "In our tests on ten compounds of lanthanides with 4f in the core, our DFT code's charge on the lanthanide was 0.03 to 0.08 e higher than VASP's, and no other element's differed by more."}, "notes": ["Sites are numbered by element in the order of the structure's list, and are given only where an element's atoms differ by 0.05 e or more.", "A Bader charge is not an oxidation state: in a salt it's usually smaller, and in an alloy it also counts how the atoms share the space.", "Our own script averages the atoms' charges, and gives any maximum of the density on a bond between two like atoms of a non-metal or metalloid to those atoms.", "Electrons between the atoms, as in an electride, count as an atom's unless the density has a maximum there.", "The remaining notes are on the crystal's structure and ground state.", "Tm is calculated as trivalent, with its 4f electrons held in the core, so their moment and levels are left out. Its PAW file is pslibrary's, regenerated with an added f projector that was set by agreement with VASP."], "caution": "The crystal's structure or ground state is in some doubt; see the notes after the results.", "structure": {"cell": {"a": 7.092, "b": 10.674, "c": 4.785}, "sites": [["Tm", "4c", 0, 0.1325, 0.25], ["Cd", "4c", 0, 0.677, 0.25], ["Cd", "8g", 0.2149, 0.4047, 0.25]], "relaxed_in": "r²SCAN", "starting_structure": "a measured one from the Crystallography Open Database"}, "values": {"mean_charges_e": {"Tm": 1.45, "Cd": -0.48}, "charges_of_unlike_sites_e": {"Cd1": -0.35, "Cd2": -0.55}, "mean_basin_volumes_Å3": {"Tm": 17.8, "Cd": 24.3}}, "ground_state": {"method": "r²SCAN", "program": "our DFT code", "energy_above_hull_meV_per_atom": 0, "magnetic_order_without_4f_moments": "none"}, "notes_on_the_results": {"notes": ["The remaining notes are on the crystal's structure and ground state.", "Only estimates put some other structures of this formula higher, so one may still be lower. They rest on stored DFT results in VASP's r²SCAN, shifted by a fit to the scale of our DFT code's r²SCAN. Only the shift depends on structures that a learned potential relaxed."]}, "run_times": {"this_property": ["Our DFT code, r²SCAN single point with Bader charges (8 atoms, 576 k-points): 50 s on 4 vCPUs (AMD EPYC)."]}}